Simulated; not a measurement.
{"formula": "P2Se", "space_group": "Pm", "property": "electric field gradients and quadrupole couplings", "method": {"name": "r²SCAN+rVV10", "program": "dft", "known_error": "In our tests on 74 crystals, 83 quadrupole couplings of various elements lay typically 10% from the measured ones, and within 25% four times in five, though small ones can be far off."}, "notes": ["The gradients are for atoms at rest. Vzz is the tensor's principal value of largest size. A site's number counts its element's sites in the structure's order."], "caution": "The crystal's structure or ground state is in some doubt; see the notes after the results.", "structure": {"cell": {"a": 5.523, "b": 3.323, "c": 8.045, "beta": 98.39}, "sites": [["P", "1a", 0, 0, 0], ["P", "1a", 0.2822, 0, 0.8255], ["P", "1b", 0.1106, 0.5, 0.1788], ["P", "1b", 0.5217, 0.5, 0.207], ["Se", "1a", 0.579, 0, 0.4062], ["Se", "1b", 0.0982, 0.5, 0.6541]], "relaxed_in": "r²SCAN+rVV10", "starting_structure": "a calculated one from the Alexandria database"}, "values": {"sites": {"P1": {"Vzz_1e21_V_per_m2": -7.85, "asymmetry": 0.03, "Vzz_axis": "at 67° to its shortest bond (to P)"}, "P2": {"Vzz_1e21_V_per_m2": -9.03, "asymmetry": 0.38, "Vzz_axis": "along a"}, "P3": {"Vzz_1e21_V_per_m2": -7.82, "asymmetry": 0.01, "Vzz_axis": "at 66° to its shortest bond (to P)"}, "P4": {"Vzz_1e21_V_per_m2": -8.95, "asymmetry": 0.4, "Vzz_axis": "at 40° to its shortest bond (to P)"}, "Se1": {"Vzz_1e21_V_per_m2": -51.9, "asymmetry": 0.27}, "Se2": {"Vzz_1e21_V_per_m2": -51.8, "asymmetry": 0.25}}}, "ground_state": {"method": "r²SCAN+rVV10", "program": "dft", "energy_above_hull_meV_per_atom": 69, "magnetic_order": "none"}, "notes_on_the_results": {"notes": ["By Löwdin's projections, P1's p orbital along the axis of Vzz holds 1.38 electrons, and the two across it 0.96 each on average; P2's p orbital along the axis of Vzz holds 1.26 electrons, and the two across it 0.91 each on average; P4's p orbital along the axis of Vzz holds 1.25 electrons, and the two across it 0.92 each on average. These counts move charge from anions to cations, so they compare only between sites with like neighbours, and to about 0.03 electron. In our tests such counts followed large changes of a gradient, but not always those of about 10%.", "The remaining notes are on the crystal's structure and ground state.", "At its size, the gap in r²SCAN+rVV10 is typically 20 to 40% too narrow, by our tests, and can be under half the real one."]}, "run_times": {"this_property": ["r²SCAN+rVV10 single point with electric field gradients (6 atoms, 252 k-points): 25 s on 4 vCPUs (Intel Xeon).", "r²SCAN+rVV10 single point (6 atoms, 252 k-points): 29 s on 4 vCPUs (Intel Xeon).", "Together these used 3.6 vCPU-minutes."]}}